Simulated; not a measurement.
{"formula": "PtSn4", "space_group": "P4/nbm", "property": "orbital make-up of the electronic states", "method": {"name": "r²SCAN, with Löwdin's projections of the states", "program": "our DFT code", "known_error": "In our tests on 61 crystals, our DFT code and VASP agreed within 0.05 eV on a centre and 1 point on a share nine times in ten, but another choice of orbitals often changes a share by 10 to 60% of itself, and typically moves a centre by 0.1 eV, or by 0.3 for an early metal's d and 0.7 for a metal's p."}, "notes": ["Our DFT code projects the states on free atoms' orbitals, made orthogonal by Löwdin's method, and our own script averages over energy, so counts and shares are approximate.", "A shell's centre is the mean energy of the middle 80% of its filled states, over all its element's atoms, and its marks are the means around their 10% and 90% points. Its count includes its share of the bonds, so a formally empty shell has one too.", "Energies are from the Fermi level, and states are counted down to −12 eV, or −17 for Sn 5s and Sn 5p. A shell may have gaps between its marks, so its centre is a mean and needn't be a level. Weight in a distant band can pull a mark far out, and the centre too.", "Densities of states are of both spins, and are converged to about 5%, except beside narrow peaks and in dips. Those at the Fermi level are averaged over about 0.1 eV, so beside a steep edge they take in its tail.", "The rest of the states lies in shells that aren't named, such as most elements' outer s, or in no orbital, as between the atoms. Most metals' empty p shells aren't projected on, so their neighbours' counts and shares take in part of that weight.", "These states are calculated without spin–orbit coupling, which would split Pt 5d and Sn 5p.", "The remaining notes are on the crystal's structure and ground state.", "r²SCAN puts grey tin, the reference for Sn, about 0.1 eV per atom too far below white tin, the metal (against the real difference in Mehl et al., arXiv:2010.07168). So a metal's formation energy can be about 0.1 eV too high for each Sn atom, as our fit to measured intermetallics also finds, with a wide scatter. That changes its energy above the hull only where elemental Sn is a competing phase."], "structure": {"origin_choice": 2, "cell": {"a": 6.486, "c": 5.704}, "sites": [["Pt", "2a", 0.25, 0.25, 0], ["Sn", "8m", 0.0788, 0.9212, 0.2558]], "relaxed_in": "r²SCAN", "starting_structure": "a calculated one from the Alexandria database"}, "values": {"filled_shells": {"Pt 5d": {"electrons_per_atom": 9.0, "centre_eV": -4.0, "lower_mark_eV": -5.9, "upper_mark_eV": -2.4}, "Sn 5s": {"electrons_per_atom": 1.6, "centre_eV": -6.95, "lower_mark_eV": -10.3, "upper_mark_eV": -2.0}, "Sn 5p": {"electrons_per_atom": 2.4, "centre_eV": -3.66, "lower_mark_eV": -8.7, "upper_mark_eV": -0.7}}, "states_at_the_fermi_level_per_eV_per_atom": 0.45, "mean_states_per_eV_per_atom_in_ranges_from_the_fermi_level": {"−1.5 to 0 eV": 0.41, "−0.3 to 0 eV": 0.45, "0 to 0.3 eV": 0.48, "0 to 1.5 eV": 0.39}, "shares_at_the_fermi_level_percent": {"Sn 5p": 65, "Sn 5s": 19, "Pt 5d": 11, "the rest": 5}, "states_at_the_fermi_level_per_eV_per_atom_of_its_element": {"Pt 5d": 0.24, "Sn 5s": 0.11, "Sn 5p": 0.37}}, "ground_state": {"method": "r²SCAN", "program": "our DFT code", "energy_above_hull_meV_per_atom": 71, "magnetic_order": "none"}, "notes_on_the_results": {"notes": ["Within 1.5 eV of the Fermi level the density of states, per eV and atom and averaged over about 0.1 eV, is highest (0.50) at +0.20 eV. Within 1.5 eV of the Fermi level it is lowest (0.27) at −0.45 eV.", "The remaining notes are on the crystal's structure and ground state.", "Another structure of this formula, a measured one (COD 1522862) in space group Ccce, lies 28 meV per atom below the crystal."]}, "run_times": {"this_property": ["Our DFT code, r²SCAN single point with density of states (10 atoms, 6×6×6 k-mesh, 1,200-point k-mesh for the density of states): 16 s on 16 vCPUs (AMD EPYC)."]}}